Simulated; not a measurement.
{"formula": "ZrP2O6F2", "space_group": "P-3m1", "property": "Seebeck coefficient against doping and temperature", "of": {"carriers": "electrons"}, "method": {"name": "Boltzmann equation at a constant relaxation time, on r²SCAN's bands with spin–orbit coupling and without rVV10", "program": "The DFT code and BoltzTraP2 26.3.1", "known_error": "In our only tests with gaps over 1 eV in r²SCAN, on three oxides and TiCoSb, whose gaps reach 2.2 eV, it fell short of all 14 measured coefficients, typically by a third."}, "notes": ["BoltzTraP2 interpolated the bands from 54 k-points that symmetry leaves distinct, and misses further points near the edges by about 1 meV.", "Each mass is that of one parabolic band with as many electrons and the same conductivity or Seebeck coefficient.", "While one sign of carrier conducts, the coefficient depends on how the relaxation time changes with energy, and not on its length. The second set of values has scattering in proportion to the density of states, which in doped crystals missed measurements by more, nearly always falling short, and sometimes had the wrong sign.", "The highest power factor is sought among the dopings of 10¹⁷ to 10²¹ per cm³ that give the coefficient the carriers' own sign, and leave the Fermi level within 0.5 eV of the gap.", "Doping only moves the Fermi level in the static crystal's bands, which is crude at 10²¹ per cm³. Phonon drag and polarons are left out, and whether the crystal can be so doped or so heated isn't calculated.", "The remaining notes are on the crystal's structure and ground state.", "The gap in r²SCAN+rVV10 is typically 20 to 30% too narrow, by our tests."], "caution": "Some of these results are doubtful; see the notes after them.", "structure": {"cell": {"a": 5.464, "c": 5.695}, "sites": [["Zr", "1a", 0, 0, 0], ["P", "2d", "1/3", "2/3", 0.2771], ["O", "6i", 0.1796, 0.8204, 0.2067], ["F", "2d", "1/3", "2/3", 0.549]], "relaxed_in": "r²SCAN+rVV10", "starting_structure": "a calculated one, made by putting other elements into a structure from the Materials Project or the Crystallography Open Database and relaxing it with the learned potential PET-OMat"}, "values": {"net_doping_per_cm3": [1e+18, 1e+19, 1e+20, 1e+21], "seebeck_coefficient_microvolt_per_K": {"300 K": [-574, -377, -190, -42], "600 K": [-657, -459, -263, -89], "900 K": [-709, -511, -314, -138]}, "seebeck_coefficient_with_scattering_by_density_of_states_microvolt_per_K": {"300 K": [-512, -317, -144, -29], "600 K": [-612, -415, -224, -51], "900 K": [-660, -462, -266, -79]}, "seebeck_coefficient_by_axis_microvolt_per_K": {"a": {"300 K": [-576, -378, -192, -43], "600 K": [-658, -460, -264, -89], "900 K": [-710, -512, -316, -139]}, "c": {"300 K": [-524, -326, -133, 1], "600 K": [-588, -390, -193, -21], "900 K": [-632, -433, -236, -55]}}, "conductivity_over_relaxation_time_1e18_per_ohm_m_s": {"300 K": [0.022, 0.22, 2.2, 18], "600 K": [0.02, 0.2, 2.0, 17], "900 K": [0.018, 0.18, 1.7, 15]}, "conductivity_over_relaxation_time_by_axis_1e18_per_ohm_m_s": {"a": {"300 K": [0.033, 0.33, 3.2, 27], "600 K": [0.03, 0.3, 2.9, 25], "900 K": [0.026, 0.26, 2.5, 22]}, "c": {"300 K": [0.0023, 0.023, 0.19, 0.46], "600 K": [0.0013, 0.013, 0.11, 0.42], "900 K": [0.00079, 0.0079, 0.072, 0.36]}}, "fermi_level_above_the_conduction_band_bottom_eV": {"300 K": [-0.11, -0.04, 0.03, 0.18], "600 K": [-0.27, -0.15, -0.02, 0.17], "900 K": [-0.46, -0.28, -0.1, 0.13]}, "conductivity_mass_in_electron_masses": {"300 K": [1.3, 1.3, 1.3, 1.5], "600 K": [1.4, 1.4, 1.4, 1.7], "900 K": [1.6, 1.6, 1.6, 1.9]}, "seebeck_mass_in_electron_masses": {"300 K": [1.9, 1.9, 1.9, 1.4], "600 K": [1.8, 1.8, 1.8, 1.6], "900 K": [1.8, 1.8, 1.8, 1.8]}, "highest_power_factor_over_relaxation_time_1e10_W_per_m_K2_s": {"300 K": 8.4, "600 K": 17, "900 K": 28}, "doping_at_that_power_factor_per_cm3": {"300 K": 2e+20, "600 K": 3e+20, "900 K": 8e+20}, "seebeck_coefficient_at_that_power_factor_microvolt_per_K": {"300 K": -143, "600 K": -167, "900 K": -155}, "gap_of_these_bands_eV": 4.81}, "ground_state": {"method": "r²SCAN+rVV10", "program": "dft", "energy_above_hull_meV_per_atom": 0, "magnetic_order": "none"}, "notes_on_the_results": {"notes": ["The bands have a gap of 4.81 eV, against a gap of 4.81 eV without spin–orbit coupling.", "Within 0.3 eV of their bottom, the conduction bands have minima at Γ (one valley).", "The values without an axis are for grains of all orientations side by side. It can conduct under 5% as well along c as it does at best, so the coefficient there is of little use.", "The remaining notes are on the crystal's structure and ground state.", "The crystal's relaxation moved far from the starting structure."]}, "run_times": {"this_property": ["r²SCAN single point, 2 runs (11 atoms): 6 s (72 k-points) and 8 s (336 k-points) on 4 vCPUs (AMD EPYC).", "r²SCAN single point with band energies, 2 runs (11 atoms, 72 k-points): 6 s (bands at 3 k-points) and 7 s (bands at 74 k-points) on 4 vCPUs (AMD EPYC).", "r²SCAN+SOC single point with band energies, 2 runs (11 atoms, 72 k-points): 9 s (bands at 42 k-points) and 14 s (bands at 32 k-points) on 16 vCPUs (Intel Xeon).", "BoltzTraP2, band interpolation and Boltzmann transport (11 atoms, 9 bands, 54 irreducible k-points): 5 s on 4 vCPUs (AMD EPYC).", "BoltzTraP2, band interpolation and search for valleys (11 atoms, 9 bands, 54 irreducible k-points): 2 s on 4 vCPUs (AMD EPYC).", "Together these used 8.4 vCPU-minutes."]}}